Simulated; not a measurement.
{"formula": "Y2FeB6", "space_group": "Pbam", "property": "Mössbauer parameters", "of": {"nucleus": "57Fe"}, "method": {"name": "r²SCAN", "program": "dft", "known_error": "In our tests its isomer shifts missed 37 measured ones by 0.07 mm/s on average, and its splittings were typically a quarter off, but far more in FeSi, FeP and FeSe and where d orbitals are nearly degenerate."}, "notes": ["The parameters are for atoms at rest. Velocities are for the γ ray of 14.41 keV. The splitting has the sign of eQVzz, for the excited level's tabulated quadrupole moment Q of +160 mb (Stone, IAEA, INDC(NDS)-0833, 2021).", "The isomer shift is against α-iron, at room temperature, from the density at the nucleus by a straight line that is fitted to the measured shifts of 37 sites.", "The remaining notes are on the crystal's structure and ground state.", "r²SCAN puts the magnetic metals Cr, Fe and Co too low in energy beside many of their compounds, so one that has been made can seem unstable, most of all where that element is among its competing phases."], "structure": {"cell": {"a": 9.106, "b": 11.454, "c": 3.554}, "sites": [["Y", "4g", 0.0566, 0.1288, 0], ["Y", "4g", 0.175, 0.4143, 0], ["Fe", "4g", 0.1386, 0.6791, 0], ["B", "4h", 0.0128, 0.2881, 0.5], ["B", "4h", 0.0545, 0.5685, 0.5], ["B", "4h", 0.1128, 0.9689, 0.5], ["B", "4h", 0.1333, 0.8133, 0.5], ["B", "4h", 0.211, 0.2328, 0.5], ["B", "4h", 0.2454, 0.5815, 0.5]], "relaxed_in": "r²SCAN", "starting_structure": "a calculated one from the Open Quantum Materials Database"}, "values": {"sites": {"Fe": {"isomer_shift_mm_per_s": 0.25, "quadrupole_splitting_mm_per_s": 1.0, "Vzz_1e21_V_per_m2": 5.61, "asymmetry": 0.66, "Vzz_axis": "along c"}}}, "ground_state": {"method": "r²SCAN", "program": "dft", "energy_above_hull_meV_per_atom": 8, "magnetic_order": "none"}, "notes_on_the_results": {"notes": ["By Löwdin's projections, Fe's d orbitals hold 6.79 electrons, and dxy + dx²−y² − (dxz + dyz)/2 − dz² is +0.34, with z along the axis of Vzz. These counts move charge from anions to cations, so they compare only between sites with like neighbours, and to about 0.03 electron. A positive imbalance makes Vzz more positive, but uneven p orbitals, which aren't counted, often outweigh it."]}, "run_times": {"this_property": ["r²SCAN single point with electric field gradients, 2 runs (36 atoms): 11 s (144 k-points) and 24 s (264 k-points) on 16 vCPUs.", "r²SCAN single point (36 atoms, 240 k-points): 22 s on 16 vCPUs (AMD EPYC).", "Together these used 15 vCPU-minutes."]}}